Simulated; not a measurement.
{"formula": "Ti2VC2", "space_group": "Cmcm", "property": "magnetic ground state among collinear orders", "method": {"name": "r²SCAN", "program": "dft", "known_error": "On metals with no moment on V to Ni or in an f shell in our tests, it told rightly whether a magnet has a net moment or is an antiferromagnet in 4 of 7, gave moments to 7 of 18 that have no magnetic order, and made weak magnets' moments several times too large. Its competing phases and elements may have used any of our builds. Put on one zero, their energies agreed within 0.13 meV per atom in nine of ten, but about one magnetic run in fifty ended in another state."}, "notes": ["The moments are spins alone, and a site's is that within a sphere whose radius is about 0.4 of its atom's shortest bond.", "A label such as C2 counts that element's sites, in the structure's order."], "caution": "Some of these results are doubtful; see the notes after them.", "values": {"magnetic_order": "antiferromagnetic", "kind_of_order_is_decided_in_this_method": false, "net_moment_μB_per_formula_unit": 0.0, "site_moments_μB": {"Ti": [0.17, -0.17], "V": [0.04, -0.04], "C2": [0.03, -0.03]}, "list_of_orders": [{"order": "the ground state's order (spins opposed in all of the Ti–Ti pairs at 2.94 Å)", "energy_meV_per_magnetic_atom": -0.7}, {"order": "parallel spins (0.1 μB on Ti)", "energy_meV_per_magnetic_atom": 0}, {"order": "no moments", "energy_meV_per_magnetic_atom": 4.5}]}, "structure": {"cell": {"a": 3.014, "b": 9.832, "c": 7.249}, "sites": [["Ti", "8f", 0, 0.3587, 0.0676], ["V", "4c", 0, 0.0855, 0.25], ["C", "4a", 0, 0, 0], ["C", "4c", 0, 0.7268, 0.25]], "relaxed_in": "r²SCAN", "starting_structure": "a calculated one from the Alexandria database"}, "ground_state": {"method": "r²SCAN", "program": "dft", "energy_above_hull_meV_per_atom": 115}, "notes_on_the_results": {"notes": ["By their coarse meshes of k-points, the list's energies can be several meV off.", "The magnetic order is undecided, since the lowest states are too close to rank with confidence. One of them has a net moment of 0.5 μB per formula unit, and the values are for another. Spins are parallel out to 2.79 Å, and opposed in all of the Ti–Ti pairs at 2.95 Å and in none at 3.01 Å. The spins form (010) layers 2.1 to 2.8 Å apart, two up and two down. Only some starts reach its moments, and DFT often gives such a metal moments that the real one lacks, so this one's may not be real.", "This is the lowest state found from 14 collinear starts. The list's distances and energies, per Ti, are from rougher runs with fewer k-points, on the structure relaxed from parallel spins. With the two compared states relaxed and with the full k-points, this state lies 2.2 meV per Ti below parallel spins."]}}